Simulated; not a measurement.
{"formula": "Hg4TeSeS2", "space_group": "I-42m", "property": "core-level shift in X-ray photoemission", "of": {"line": "Te 3d", "reference": "NiTe₂, in space group 164"}, "method": {"name": "r²SCAN without spin–orbit coupling, with a core electron taken out of one atom in a supercell of 64 atoms, and the valence electrons relaxed (ΔSCF). Our own script subtracts the reference crystal's result", "program": "VASP 6.6.1", "known_error": "In our tests on 43 lines of metals it missed the measured shifts by 0.3 eV on average, and Pd's and Pt's in intermetallics were about 0.6 too high."}, "notes": ["A positive shift is a higher binding energy than the reference's. The initial-state part is from the level's depth in the ground state, and the screening part is positive where the hole is screened less well than in the reference. Satellites, vibrations and surfaces are left out.", "The level's depth is from the crystal's own cell, and the screening part from two runs of the supercell with the same settings, with the hole and without. There the hole's atom is a species of its own, and the others may have softer PAW files.", "The reference was calculated at its measured structure."], "caution": "Some of these results are doubtful; see the notes after them.", "values": {"binding_energy_from_the_fermi_level_eV": 572.05, "binding_energy_shift_eV": -0.57, "initial_state_part_eV": -0.98, "screening_part_eV": 0.41, "counted_from": "the Fermi level", "reference_counted_from": "the Fermi level"}, "structure": {"cell": {"a": 6.117, "c": 12.222}, "sites": [["Hg", "8i", 0.2406, 0.2406, 0.3649], ["Te", "2a", 0, 0, 0], ["Se", "2b", 0, 0, 0.5], ["S", "4d", 0, 0.5, 0.25]], "relaxed_in": "r²SCAN+rVV10", "starting_structure": "a calculated one from the Alexandria database"}, "ground_state": {"method": "r²SCAN+rVV10", "program": "our DFT code", "energy_above_hull_meV_per_atom": 45, "magnetic_order": "none"}, "notes_on_the_results": {"notes": ["The crystal has too few states at the Fermi level to take the hole's electron, so the supercell is left charged, with no correction for that. The energies may be too low by 0.1 to 0.3 eV.", "The remaining notes are on the crystal's structure and ground state.", "The ground state's bands, in r²SCAN+rVV10, touch or overlap only slightly, and that functional can close a real gap."]}, "run_times": {"this_property": ["VASP, r²SCAN ground state with its core levels, 2 runs: 87 s (3 atoms, 3,757 k-points) and 1.8 min (8 atoms, 392 k-points) on 16 vCPUs (AMD EPYC).", "VASP, r²SCAN ΔSCF core-level binding energy from a ground state and a core-hole run, 3 runs: from 10 min (54 atoms, 25 k-points) to 11 min (64 atoms, 16 k-points) on 16 vCPUs, summing to 31 min.", "Together these used 9.2 vCPU-hours.", "Its runs, timed or not, include those on its reference."]}}